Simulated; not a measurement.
{"formula": "La4InN", "space_group": "Cmcm", "property": "optical response and colour of a metal", "method": {"name": "r²SCAN", "program": "dft", "known_error": "In our tests on 21 metals, its reflectance near 633 nm missed the measured one by 4 percentage points in the median, but by 19 to 28 in copper, TiN and AuAl₂, and in an earlier test by 38 in VN."}, "notes": ["The spectrum is that of independent particles, without local fields or spin–orbit coupling. The free electrons' damping isn't calculated, but taken as 0.1 eV. The transitions between bands are smeared by 0.1 eV, and their lifetimes, which would smooth peaks and dips, are left out.", "A reflectance is a flat surface's at normal incidence, and the colour is that of its mirror reflection in daylight. They and ε are means over polarisations. The film is free-standing and has that mean ε, and the sunlight is AM1.5G. The sphere is far smaller than the wavelength, and a value for a range is a mean over photon energy.", "r²SCAN misplaces the f levels of La, so the transitions from or to them are unreliable.", "The lowest plasmon is taken as the first energy at which ε₁ rises through zero with an ε₂ under 2, or under 5 if that zero is sharp. The strongest peak of energy loss can lie far higher. Over 8 eV ε₁ often grazes zero, so the plasmon can be many eV wide, and another zero could have counted. Its energy hasn't been tested against measurement."], "values": {"unscreened_plasma_energy_of_free_electrons_eV": 2.62, "least_unscreened_plasma_energy_over_polarisations_eV": 1.89, "polarisation_of_plasmon_and_onset": "along a", "lowest_plasmon_eV": 10.9, "interband_onset_eV": null, "reflectance_percent": {"450 nm": 49, "550 nm": 56, "633 nm": 58, "650 nm": 57}, "permittivity_at_633_nm": {"ε1": -4.3, "ε2": 19}, "interband_ε2": {"0.5 eV": 53, "0.75 eV": 37, "1 eV": 30, "1.25 eV": 25, "1.5 eV": 27, "2 eV": 18, "3 eV": 8.7, "5 eV": 6.7}, "plasmonic_quality_−ε1/ε2_at_633_nm": 0.22, "colour_CIELAB": {"L*": 80, "a*": 0, "b*": 6, "C*": 6}, "sunlight_absorbed_by_an_opaque_piece_percent": 43, "daylight_through_a_10_nm_film_percent": 29, "width_of_hyperbolic_range_eV": 0.0, "absorption_of_a_small_sphere_in_water_um2_per_um3": {"400 to 700 nm": 22, "700 to 1350 nm": 5.4}, "mean_interband_ε2_from_800_to_2500_nm": 33}, "structure": {"cell": {"a": 5.153, "b": 18.955, "c": 7.142}, "sites": [["La", "4a", 0, 0, 0], ["La", "4c", 0, 0.4068, 0.25], ["La", "8f", 0, 0.1861, 0.0074], ["In", "4c", 0, 0.6006, 0.25], ["N", "4c", 0, 0.9003, 0.25]], "relaxed_in": "r²SCAN", "starting_structure": "a calculated one from the Alexandria database"}, "ground_state": {"method": "r²SCAN", "program": "dft", "energy_above_hull_meV_per_atom": 93, "magnetic_order": "none"}, "notes_on_the_results": {"notes": ["The free electrons' plasma energy is 2.62 eV (3.5 along a, 1.9 along b and 2.2 along c). The plasmon is given for light polarised along a, where the crystal conducts best. That polarisation's ε₁ first rises through zero at 0.89 eV, but with an ε₂ of 27 that is too damped to count as a plasmon. The lowest zero that is sharp, or has little loss, is the plasmon at 10.90 eV.", "For light polarised along a, the ε₂ of the transitions between bands is already over 1 at 0.3 eV, the lowest energy that is looked at, so no onset is given. A clear window, in which it stays under 1 just above the plasmon, is looked for only where the plasmon lies under 5 eV.", "At 633 nm, depending on the polarisation, it reflects 58% along a, 57% along b and 59% along c, a contrast of 2 points.", "The absorption of a small sphere of it in water has no strong, clear peak between 0.5 and 5 eV, but rises to 73 μm² per μm³ by 5 eV. The sphere's plasmon needs ε₁ near −3.5 and a small ε₂.", "From 0.36 eV to 1.20 eV, ε₁ is negative for one polarisation and positive for another, and that is the widest of several such stretches. But to count as hyperbolic it has to be larger in size than ε₂ in both, and no such range is 0.05 eV wide. Within that stretch it comes nearest at 0.46 eV, where ε is −24 + 48i along a, 11 + 66i along b and 7.6 + 66i along c."]}, "run_times": {"this_property": ["r²SCAN single point with independent-particle optics (12 atoms, 162 k-points, 257 bands, k·p interpolation between the k-points): 4.3 min on 4 vCPUs (AMD EPYC)."]}}